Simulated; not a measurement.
{"material": "RhSi on InAs(110)", "family": "semiconductors under one contact", "design": {"semiconductor": "InAs", "face": "(110)", "contact": "RhSi"}, "name": "RhSi on InAs(110)", "semiconductor": "InAs", "semiconductor_face": "(110)", "contact": "RhSi", "contact_structure": "FeSi type", "contact_space_group": "P2_13", "spin": "none, so any magnetic order is left out", "terminating_element": null, "segregated_element": null, "method": "Periodic cells of alternating semiconductor and contact, each with two interfaces and its own orientation of the contact, which takes the strain. The learned potential PET-MAD chose each cell's endings and arrangement. Our DFT code then relaxed all but the semiconductor's middle in r²SCAN (PAW, 480 eV). A barrier joins r²SCAN's Fermi level to the bulk's HSE06 band edges through the electrostatic potential in that middle, with spin–orbit coupling in the valence edge. It and the interface energy are means of the cell's two interfaces. The interface energy is against the bulk semiconductor and the strained contact, whose strain energy is the learned potential's, at the chemical potentials given, which are in the middle of any range that is left free, and against the pure element for any added atoms. That with no reservoir has each cell at the potentials that favour it least, of those that the two crystals allow. A relaxation has settled once its forces are under 0.12 eV/Å and the next step promises under 0.03 eV, or once they are under 0.35 eV/Å and two steps have gained under 0.03 eV.", "check_against_measurements": {"summary": "The calculated electron barriers were compared with 84 published values, for cleanly laid metals and a few silicides on 16 semiconductors, and their difference between two semiconductors under one contact was 0.42 eV off (root mean square), or 0.38 eV without two partly finished cases. Diamond, SiC, GaN and ZnO were then set aside, as their barriers had been 0.6 to 1.2 eV off in separate checks of changing the contact, and on the other eleven it was 0.30 eV off, against 0.58 eV for predicting none, with barriers that were 0.16 eV too low on average, and nearly 0.4 eV on ZnS, ZnTe and CdTe. The difference between two contacts on one III–V crystal was worse than predicting none, and so was that between two nitrides or other such compounds on Si or Ge. On Ge, counting a later comparison, six of the seven contacts that were calculated under 0.35 eV measure 0.49 to 0.60. The ordered alloys, InAs, GaSb, AlSb, AlP, BP, BAs, BeTe, CdSe, the polar faces of CdS, compound contacts on any of these but Si and Ge, hole barriers, interface energies and the effect of changing the face are unchecked.", "properties": {"electron barrier": {"bar": "missed, with an error in a change of 0.42 eV, against a bar of 0.40 and 1.50 for predicting no change, once two partly finished cases are counted", "least_change_taken_as_resolved": "0.45 eV"}}, "failed": {"a barrier's change between two contacts on one III–V crystal": "an error in a change of 0.22 eV, against a bar of 0.40 and 0.17 for predicting no change", "a barrier's change between two nitrides or other such compounds on Si or Ge": "an error in a change of 0.36 eV, against a bar of 0.40 and 0.26 for predicting no change"}}, "notes": ["arsenic's chemical potential is against its layers as r²SCAN relaxed them, which lie much further apart than in grey arsenic", "every interface is clean and at 0 K; the search lets the outer 3 to 4 Å of each crystal mix, which for a reactive metal can take up most or all of the contact, as that may be only 11 Å thick", "the search is short and can miss the lowest arrangement, and the barriers have no image lowering or band bending", "the k-mesh is shifted to leave out the zone's centre, so states at a band's very edge aren't sampled; a negative barrier means that the Fermi level lies in the band, and its size is rough", "VASP supplied the band edges' small steps from the k-mesh to the true extrema, and the spin–orbit shift"], "caution": "Some of these results are doubtful; see the notes after them.", "electron_barrier_eV": -0.39, "hole_barrier_eV": 0.64, "hse06_band_gap_eV": 0.25, "interface_energy_J_per_m2": 1.21, "interface_energy_with_no_reservoir_J_per_m2": 1.73, "values_are": "means over the cells", "cells_without_a_result": 0, "barrier_standard_error_eV": 0.1, "barrier_standard_error_is": "from the 0.14 eV by which such a contact's cells usually scatter", "chemical_potentials_against_the_elements_eV": {"In": -0.39, "As": -0.39, "Rh": -0.81, "Si": -0.81}, "cells": [{"contact_face": "(110)", "contact_strains_percent": [6.5, 6.5], "area_angstrom2": 105.5, "formula": "As53In54Rh48Si40", "electron_barrier_eV": -0.41, "hole_barrier_eV": 0.66, "interface_energy_J_per_m2": 1.2, "rough_electron_barriers_at_the_semiconductors_upper_and_lower_faces_from_the_field_in_its_middle_eV": [-0.35, -0.48], "k_mesh": [4, 2, 1], "largest_force_eV_per_angstrom": 0.109, "relaxation_settled": true, "thickest_mixed_layer_angstrom": 0.0, "contact_atoms": 88, "contact_atoms_over_3.6_angstrom_from_the_semiconductors": 50, "structure_from_the_learned_potential": {"lattice_angstrom": [[8.638, 0.0, 0.0], [0.0, 12.216, 0.0], [-0.766, 0.061, 40.3]], "species": ["Rh", "Rh", "Rh", "Si", "Si", "Si", "Si", "Si", "Si", "Si", "Si", "Si", "Rh", "Rh", "Rh", "Si", "Si", "Si", "Rh", "Rh", "Rh", "Rh", "Rh", "Rh", "Si", "Rh", "Rh", "Rh", "In", "In", "As", "As", "In", "In", "As", "As", "In", "As", "As", "As", "In", "In", "As", "In", "As", "In", "As", "In", "In", "As", "In", "As", "In", "As", "In", "As", "In", "As", "In", "As", "In", "As", "In", "As", "In", "As", "In", "As", "In", "As", "In", "As", "In", "As", "In", "As", "In", "As", "In", "As", "In", "As", "In", "As", "In", "As", "In", "As", "In", "As", "In", "As", "In", "As", "In", "As", "In", "As", "In", "As", "In", "As", "In", "As", "In", "As", "In", "In", "As", "As", "In", "As", "As", "In", "In", "As", "As", "In", "In", "As", "In", "As", "In", "As", "In", "As", "As", "In", "As", "In", "As", "In", "In", "In", "As", "Rh", "Si", "Si", "Rh", "Rh", "Si", "Rh", "Rh", "Rh", "Rh", "Rh", "Rh", "Si", "Si", "Si", "Rh", "Rh", "Rh", "Si", "Si", "Si", "Si", "Si", "Si", "Si", "Rh", "Rh", "Si", "Si", "Rh", "Rh", "Rh", "Rh", "Rh", "Rh", "Rh", "Rh", "Rh", "Rh", "Si", "Si", "Si", "Si", "Si", "Si", "Si", "Si", "Si", "Si", "Si", "Si", "Rh", "Rh", "Rh", "Rh", "Rh", "Rh", "Rh", "Rh", "Rh"], "cartesian_positions_angstrom": [[7.762, 3.939, -16.616], [1.98, 12.037, -16.596], [4.887, 7.995, -16.551], [1.481, 3.849, -16.555], [7.267, 7.922, -16.453], [4.417, 11.984, -16.484], [2.494, 9.639, -15.932], [8.106, 1.597, -15.94], [5.291, 5.681, -15.89], [8.111, 10.864, -15.554], [5.222, 2.574, -15.5], [2.357, 6.559, -15.495], [0.395, 7.852, -14.914], [6.313, 0.105, -14.969], [3.194, 3.783, -14.948], [8.217, 5.587, -14.924], [2.497, 1.454, -14.913], [5.212, 9.56, -14.732], [3.482, 11.31, -14.32], [6.216, 4.319, -14.199], [3.23, 8.251, -14.169], [6.252, 7.335, -14.149], [0.359, 3.286, -14.149], [0.465, 0.391, -14.125], [7.042, 2.003, -13.548], [7.233, 10.002, -13.544], [4.426, 1.806, -13.401], [1.721, 5.752, -13.394], [1.346, 10.031, -13.306], [4.391, 5.84, -12.799], [2.299, 3.448, -12.655], [2.404, 0.545, -12.408], [5.099, 11.257, -12.246], [7.894, 5.053, -12.176], [7.345, 8.078, -12.069], [1.28, 7.628, -12.002], [8.07, 11.873, -11.715], [6.12, 1.496, -11.427], [4.375, 4.89, -9.952], [4.39, 10.486, -9.797], [2.231, 3.358, -9.771], [2.161, 9.074, -9.73], [8.51, 4.577, -9.66], [6.596, 9.044, -9.592], [0.057, 10.666, -9.504], [6.297, 3.18, -9.398], [2.232, 1.61, -7.706], [4.29, 12.13, -7.627], [4.29, 6.06, -7.583], [2.161, 7.605, -7.554], [8.635, 6.134, -7.507], [6.456, 7.55, -7.48], [0.07, 0.106, -7.472], [6.437, 1.448, -7.469], [2.16, 3.054, -5.399], [0.0, 10.689, -5.399], [2.16, 9.162, -5.399], [0.0, 4.581, -5.399], [6.478, 3.054, -5.399], [4.319, 10.689, -5.399], [6.478, 9.162, -5.399], [4.319, 4.581, -5.399], [4.319, 6.108, -3.239], [2.16, 1.527, -3.239], [4.319, 12.216, -3.239], [2.16, 7.635, -3.239], [0.0, 6.108, -3.239], [6.478, 1.527, -3.239], [0.0, 12.216, -3.239], [6.478, 7.635, -3.239], [6.478, 9.162, -1.08], [4.319, 4.581, -1.08], [6.478, 3.054, -1.08], [4.319, 10.689, -1.08], [2.16, 9.162, -1.08], [0.0, 4.581, -1.08], [2.16, 3.054, -1.08], [0.0, 10.689, -1.08], [0.0, 0.0, 1.08], [6.478, 7.635, 1.08], [0.0, 6.108, 1.08], [6.478, 1.527, 1.08], [4.319, 0.0, 1.08], [2.16, 7.635, 1.08], [4.319, 6.108, 1.08], [2.16, 1.527, 1.08], [2.16, 3.054, 3.239], [0.0, 10.689, 3.239], [2.16, 9.162, 3.239], [0.0, 4.581, 3.239], [6.478, 3.054, 3.239], [4.319, 10.689, 3.239], [6.478, 9.162, 3.239], [4.319, 4.581, 3.239], [4.319, 6.108, 5.399], [2.16, 1.527, 5.399], [4.319, 0.0, 5.399], [2.16, 7.635, 5.399], [0.0, 6.108, 5.399], [6.478, 1.527, 5.399], [0.0, 0.0, 5.399], [6.478, 7.635, 5.399], [2.123, 9.177, 7.514], [4.34, 4.567, 7.529], [6.509, 3.066, 7.528], [4.297, 10.671, 7.554], [2.158, 3.067, 7.558], [6.471, 9.162, 7.559], [8.618, 10.699, 7.568], [0.008, 4.613, 7.627], [4.287, 6.174, 9.602], [6.471, 1.425, 9.621], [2.141, 7.66, 9.657], [0.054, 0.012, 9.718], [4.295, 12.168, 9.719], [2.174, 1.536, 9.74], [6.456, 7.692, 9.777], [8.599, 6.162, 9.807], [6.334, 3.098, 11.587], [4.146, 4.522, 11.651], [2.328, 9.178, 11.811], [0.195, 10.759, 11.901], [1.973, 3.028, 11.905], [4.473, 10.734, 11.94], [6.67, 9.213, 11.953], [8.461, 4.561, 12.014], [1.673, 7.213, 13.473], [3.941, 5.924, 13.834], [6.142, 2.082, 14.181], [4.2, 12.08, 14.275], [1.994, 1.803, 14.289], [7.363, 7.797, 14.323], [0.926, 11.494, 14.343], [7.772, 4.616, 14.631], [4.588, 8.894, 15.001], [8.322, 1.783, 15.452], [1.714, 7.903, 15.715], [4.869, 3.659, 15.728], [5.614, 5.936, 15.821], [2.664, 10.141, 15.877], [7.407, 11.878, 15.952], [5.507, 10.61, 16.474], [2.799, 2.576, 16.473], [8.326, 9.626, 16.499], [2.648, 5.654, 16.514], [8.471, 6.548, 16.522], [5.535, 1.371, 16.55], [0.93, 4.048, 17.032], [3.592, 12.144, 17.204], [6.588, 8.019, 17.213], [7.142, 3.896, 17.237], [4.171, 8.091, 17.256], [1.089, 12.189, 17.329], [7.651, 1.653, 17.775], [4.553, 5.804, 17.898], [1.602, 9.905, 17.931], [4.592, 2.704, 18.26], [1.655, 6.784, 18.268], [7.429, 10.845, 18.332], [7.611, 5.633, 18.795], [5.345, 12.008, 18.927], [2.56, 3.928, 18.902], [1.807, 1.642, 18.846], [4.618, 9.757, 18.87], [8.246, 7.966, 18.961], [8.282, 0.497, 19.698], [5.5, 4.532, 19.595], [2.53, 8.617, 19.61], [2.47, 11.653, 19.774], [8.298, 3.493, 19.777], [5.341, 7.58, 19.791], [6.995, 10.091, 20.524], [4.091, 1.968, 20.454], [1.253, 6.013, 20.475], [0.742, 10.027, 20.559], [6.502, 1.949, 20.51], [3.646, 5.95, 20.504], [1.659, 3.702, 21.07], [7.349, 7.761, 21.124], [4.485, 11.87, 21.111], [1.646, 0.691, 21.539], [7.449, 4.764, 21.517], [4.609, 8.84, 21.587], [7.538, 11.769, 22.138], [4.581, 3.658, 22.109], [1.763, 7.675, 22.123], [8.237, 1.822, 22.176], [5.387, 5.882, 22.153], [2.525, 9.93, 22.154], [2.517, 2.507, 22.846], [8.316, 6.585, 22.87], [5.433, 10.708, 22.899], [5.314, 1.52, 22.921], [2.516, 5.51, 22.999], [8.264, 9.593, 23.06]]}, "structure_relaxed_in_r2scan": {"lattice_angstrom": [[8.638, 0.0, 0.0], [0.0, 12.216, 0.0], [-0.758, 0.057, 40.297]], "species": ["Rh", "Rh", "Rh", "Si", "Si", "Si", "Si", "Si", "Si", "Si", "Si", "Si", "Rh", "Rh", "Rh", "Si", "Si", "Si", "Rh", "Rh", "Rh", "Rh", "Rh", "Rh", "Si", "Rh", "Rh", "Rh", "In", "In", "As", "As", "In", "In", "As", "As", "In", "As", "As", "As", "In", "In", "As", "In", "As", "In", "As", "In", "In", "As", "In", "As", "In", "As", "In", "As", "In", "As", "In", "As", "In", "As", "In", "As", "In", "As", "In", "As", "In", "As", "In", "As", "In", "As", "In", "As", "In", "As", "In", "As", "In", "As", "In", "As", "In", "As", "In", "As", "In", "As", "In", "As", "In", "As", "In", "As", "In", "As", "In", "As", "In", "As", "In", "As", "In", "As", "In", "In", "As", "As", "In", "As", "As", "In", "In", "As", "As", "In", "In", "As", "In", "As", "In", "As", "In", "As", "As", "In", "As", "In", "As", "In", "In", "In", "As", "Rh", "Si", "Si", "Rh", "Rh", "Si", "Rh", "Rh", "Rh", "Rh", "Rh", "Rh", "Si", "Si", "Si", "Rh", "Rh", "Rh", "Si", "Si", "Si", "Si", "Si", "Si", "Si", "Rh", "Rh", "Si", "Si", "Rh", "Rh", "Rh", "Rh", "Rh", "Rh", "Rh", "Rh", "Rh", "Rh", "Si", "Si", "Si", "Si", "Si", "Si", "Si", "Si", "Si", "Si", "Si", "Si", "Rh", "Rh", "Rh", "Rh", "Rh", "Rh", "Rh", "Rh", "Rh"], "cartesian_positions_angstrom": [[7.759, 3.937, -16.632], [1.988, 12.039, -16.583], [4.901, 7.99, -16.534], [1.469, 3.825, -16.597], [7.282, 7.962, -16.47], [4.413, 12.011, -16.474], [2.493, 9.666, -15.943], [8.096, 1.614, -15.946], [5.296, 5.669, -15.924], [8.114, 10.906, -15.554], [5.222, 2.574, -15.489], [2.363, 6.486, -15.512], [0.417, 7.782, -14.885], [6.338, 0.161, -14.998], [3.172, 3.807, -14.996], [8.217, 5.562, -14.948], [2.483, 1.463, -14.908], [5.19, 9.542, -14.749], [3.495, 11.259, -14.343], [6.226, 4.36, -14.216], [3.181, 8.232, -14.2], [6.288, 7.362, -14.174], [0.367, 3.283, -14.155], [0.446, 0.413, -14.121], [7.01, 2.04, -13.55], [7.207, 10.022, -13.546], [4.386, 1.818, -13.394], [1.727, 5.717, -13.391], [1.334, 10.036, -13.291], [4.401, 5.823, -12.804], [2.33, 3.391, -12.648], [2.39, 0.483, -12.392], [5.1, 11.288, -12.28], [7.895, 5.026, -12.172], [7.378, 8.104, -12.075], [1.279, 7.589, -11.979], [8.048, 11.891, -11.714], [6.102, 1.509, -11.414], [4.37, 4.906, -9.938], [4.375, 10.504, -9.816], [2.23, 3.352, -9.818], [2.159, 9.07, -9.767], [8.514, 4.559, -9.646], [6.578, 9.047, -9.619], [0.053, 10.662, -9.505], [6.292, 3.188, -9.4], [2.232, 1.625, -7.7], [4.279, 12.126, -7.643], [4.291, 6.071, -7.586], [2.162, 7.623, -7.553], [8.641, 6.136, -7.529], [6.46, 7.567, -7.477], [0.076, 0.106, -7.488], [6.432, 1.447, -7.464], [2.16, 3.054, -5.399], [0.0, 10.689, -5.399], [2.16, 9.162, -5.399], [0.0, 4.581, -5.399], [6.478, 3.054, -5.399], [4.319, 10.689, -5.399], [6.478, 9.162, -5.399], [4.319, 4.581, -5.399], [4.319, 6.108, -3.239], [2.16, 1.527, -3.239], [4.319, 12.216, -3.239], [2.16, 7.635, -3.239], [0.0, 6.108, -3.239], [6.478, 1.527, -3.239], [0.0, 12.216, -3.239], [6.478, 7.635, -3.239], [6.478, 9.162, -1.08], [4.319, 4.581, -1.08], [6.478, 3.054, -1.08], [4.319, 10.689, -1.08], [2.16, 9.162, -1.08], [0.0, 4.581, -1.08], [2.16, 3.054, -1.08], [0.0, 10.689, -1.08], [0.0, 0.0, 1.08], [6.478, 7.635, 1.08], [0.0, 6.108, 1.08], [6.478, 1.527, 1.08], [4.319, 0.0, 1.08], [2.16, 7.635, 1.08], [4.319, 6.108, 1.08], [2.16, 1.527, 1.08], [2.16, 3.054, 3.239], [0.0, 10.689, 3.239], [2.16, 9.162, 3.239], [0.0, 4.581, 3.239], [6.478, 3.054, 3.239], [4.319, 10.689, 3.239], [6.478, 9.162, 3.239], [4.319, 4.581, 3.239], [4.319, 6.108, 5.399], [2.16, 1.527, 5.399], [4.319, 0.0, 5.399], [2.16, 7.635, 5.399], [0.0, 6.108, 5.399], [6.478, 1.527, 5.399], [0.0, 0.0, 5.399], [6.478, 7.635, 5.399], [2.121, 9.184, 7.513], [4.335, 4.575, 7.527], [6.504, 3.07, 7.534], [4.296, 10.676, 7.55], [2.159, 3.07, 7.567], [6.468, 9.156, 7.573], [8.612, 10.707, 7.568], [0.006, 4.615, 7.618], [4.273, 6.162, 9.632], [6.458, 1.451, 9.62], [2.126, 7.656, 9.632], [0.049, 0.041, 9.722], [4.298, 12.166, 9.738], [2.181, 1.553, 9.738], [6.447, 7.686, 9.774], [8.591, 6.147, 9.825], [6.325, 3.1, 11.621], [4.139, 4.544, 11.702], [2.278, 9.223, 11.755], [0.154, 10.8, 11.901], [1.969, 3.026, 11.944], [4.461, 10.716, 11.941], [6.674, 9.188, 11.984], [8.449, 4.57, 12.039], [1.642, 7.285, 13.408], [3.881, 5.985, 13.892], [6.114, 2.054, 14.165], [4.197, 12.076, 14.287], [1.968, 1.788, 14.332], [7.407, 7.776, 14.326], [0.908, 11.442, 14.387], [7.823, 4.632, 14.695], [4.553, 8.898, 14.977], [8.281, 1.71, 15.392], [1.729, 7.874, 15.696], [4.932, 3.62, 15.71], [5.604, 5.876, 15.839], [2.664, 10.125, 15.918], [7.36, 11.852, 15.966], [5.451, 10.629, 16.45], [2.85, 2.563, 16.494], [8.291, 9.666, 16.492], [2.66, 5.664, 16.542], [8.473, 6.572, 16.561], [5.568, 1.383, 16.578], [0.97, 4.05, 17.072], [3.592, 12.193, 17.252], [6.599, 8.014, 17.221], [7.213, 3.836, 17.245], [4.228, 8.095, 17.253], [1.089, 12.201, 17.339], [7.711, 1.619, 17.774], [4.557, 5.813, 17.924], [1.565, 9.91, 17.958], [4.621, 2.745, 18.264], [1.649, 6.813, 18.265], [7.426, 10.842, 18.367], [7.619, 5.63, 18.796], [5.348, 11.977, 18.94], [2.565, 3.909, 18.904], [1.801, 1.644, 18.895], [4.577, 9.759, 18.891], [8.243, 7.999, 18.945], [8.306, 0.48, 19.727], [5.529, 4.548, 19.595], [2.53, 8.612, 19.607], [2.486, 11.653, 19.767], [8.303, 3.473, 19.79], [5.33, 7.584, 19.804], [7.019, 10.07, 20.543], [4.124, 1.981, 20.444], [1.24, 6.008, 20.45], [0.753, 10.049, 20.572], [6.52, 1.94, 20.517], [3.644, 5.96, 20.51], [1.656, 3.705, 21.074], [7.346, 7.743, 21.106], [4.48, 11.884, 21.124], [1.665, 0.688, 21.548], [7.46, 4.786, 21.5], [4.624, 8.856, 21.599], [7.522, 11.776, 22.149], [4.576, 3.661, 22.11], [1.751, 7.668, 22.102], [8.256, 1.819, 22.185], [5.397, 5.878, 22.139], [2.53, 9.904, 22.15], [2.534, 2.499, 22.844], [8.318, 6.591, 22.861], [5.435, 10.725, 22.906], [5.314, 1.5, 22.899], [2.535, 5.496, 22.948], [8.268, 9.587, 23.1]]}}, {"contact_face": "(110)", "contact_strains_percent": [6.5, 6.5], "area_angstrom2": 105.5, "formula": "As52In53Rh57Si49", "electron_barrier_eV": -0.37, "hole_barrier_eV": 0.62, "interface_energy_J_per_m2": 1.21, "rough_electron_barriers_at_the_semiconductors_upper_and_lower_faces_from_the_field_in_its_middle_eV": [-0.31, -0.42], "k_mesh": [4, 2, 1], "largest_force_eV_per_angstrom": 0.085, "relaxation_settled": true, "thickest_mixed_layer_angstrom": 0.0, "contact_atoms": 106, "contact_atoms_over_3.6_angstrom_from_the_semiconductors": 67, "structure_from_the_learned_potential": {"lattice_angstrom": [[8.638, 0.0, 0.0], [0.0, 12.216, 0.0], [0.753, 3.205, 42.376]], "species": ["Rh", "Rh", "Rh", "Rh", "Rh", "Rh", "Si", "Si", "Si", "Si", "Si", "Si", "Si", "Si", "Si", "Si", "Si", "Rh", "Rh", "Rh", "Si", "Rh", "Rh", "Rh", "Rh", "Rh", "Rh", "Rh", "As", "In", "In", "As", "As", "In", "In", "As", "As", "In", "As", "In", "As", "In", "As", "In", "As", "As", "As", "In", "In", "In", "In", "As", "In", "As", "In", "As", "In", "As", "In", "As", "In", "As", "In", "As", "In", "As", "In", "As", "In", "As", "In", "As", "In", "As", "In", "As", "In", "As", "In", "As", "In", "As", "In", "As", "In", "As", "In", "As", "In", "As", "In", "As", "In", "As", "In", "As", "In", "As", "In", "As", "In", "In", "As", "As", "In", "As", "In", "As", "As", "In", "As", "In", "In", "As", "As", "In", "In", "In", "As", "In", "As", "In", "As", "As", "As", "As", "In", "In", "In", "As", "As", "In", "In", "Rh", "Rh", "Si", "Rh", "Rh", "Rh", "Rh", "Rh", "Rh", "Rh", "Si", "Si", "Rh", "Si", "Rh", "Si", "Si", "Si", "Si", "Si", "Si", "Si", "Si", "Rh", "Rh", "Si", "Rh", "Rh", "Rh", "Rh", "Rh", "Rh", "Rh", "Rh", "Rh", "Rh", "Si", "Si", "Si", "Si", "Si", "Si", "Si", "Si", "Si", "Si", "Si", "Si", "Rh", "Rh", "Rh", "Rh", "Rh", "Rh", "Rh", "Rh", "Rh", "Rh", "Rh", "Rh", "Si", "Si", "Si", "Si", "Si", "Si", "Si", "Si", "Si", "Si", "Si", "Si", "Rh", "Rh", "Rh", "Rh", "Rh", "Rh"], "cartesian_positions_angstrom": [[6.304, 11.631, -16.716], [3.518, 3.318, -16.601], [0.626, 7.381, -16.448], [4.824, 9.073, -16.022], [1.854, 0.762, -15.961], [7.625, 4.948, -15.897], [2.298, 8.973, -15.816], [5.189, 5.046, -15.787], [8.124, 0.884, -15.699], [1.551, 3.03, -15.269], [4.311, 11.305, -15.243], [7.229, 7.351, -15.164], [4.537, 2.078, -14.876], [7.121, 10.383, -14.873], [1.288, 5.88, -14.793], [4.262, 7.324, -14.402], [1.59, 11.297, -14.222], [3.35, 4.983, -14.223], [0.435, 9.216, -14.112], [6.412, 0.498, -14.062], [6.833, 3.566, -14.161], [3.274, 9.444, -13.743], [6.141, 5.802, -13.612], [6.121, 8.708, -13.59], [3.434, 0.473, -13.582], [0.472, 4.069, -13.537], [0.603, 1.203, -13.482], [4.992, 2.934, -12.846], [2.42, 2.69, -12.508], [8.181, 11.13, -12.306], [5.027, 10.964, -12.281], [7.304, 2.05, -12.221], [2.048, 8.076, -12.062], [8.599, 6.279, -11.986], [3.924, 5.968, -11.787], [6.26, 7.466, -11.543], [0.144, 4.721, -9.78], [2.165, 3.026, -9.764], [8.501, 10.657, -9.732], [6.641, 3.188, -9.722], [4.336, 10.69, -9.718], [2.106, 9.255, -9.709], [4.337, 4.506, -9.657], [6.4, 9.098, -9.389], [6.485, 1.575, -7.623], [2.142, 1.502, -7.61], [2.178, 7.669, -7.589], [8.605, 0.015, -7.569], [0.079, 6.088, -7.531], [4.335, 0.027, -7.568], [4.283, 6.088, -7.529], [6.498, 7.485, -7.394], [2.16, 3.054, -5.399], [0.0, 10.689, -5.399], [2.16, 9.162, -5.399], [0.0, 4.581, -5.399], [6.478, 3.054, -5.399], [4.319, 10.689, -5.399], [6.478, 9.162, -5.399], [4.319, 4.581, -5.399], [4.319, 6.108, -3.239], [2.16, 1.527, -3.239], [4.319, 12.216, -3.239], [2.16, 7.635, -3.239], [0.0, 6.108, -3.239], [6.478, 1.527, -3.239], [0.0, 12.216, -3.239], [6.478, 7.635, -3.239], [6.478, 9.162, -1.08], [4.319, 4.581, -1.08], [6.478, 3.054, -1.08], [4.319, 10.689, -1.08], [2.16, 9.162, -1.08], [0.0, 4.581, -1.08], [2.16, 3.054, -1.08], [0.0, 10.689, -1.08], [0.0, 0.0, 1.08], [6.478, 7.635, 1.08], [0.0, 6.108, 1.08], [6.478, 1.527, 1.08], [4.319, 0.0, 1.08], [2.16, 7.635, 1.08], [4.319, 6.108, 1.08], [2.16, 1.527, 1.08], [2.16, 3.054, 3.239], [0.0, 10.689, 3.239], [2.16, 9.162, 3.239], [0.0, 4.581, 3.239], [6.478, 3.054, 3.239], [4.319, 10.689, 3.239], [6.478, 9.162, 3.239], [4.319, 4.581, 3.239], [4.319, 6.108, 5.399], [2.16, 1.527, 5.399], [4.319, 0.0, 5.399], [2.16, 7.635, 5.399], [0.0, 6.108, 5.399], [6.478, 1.527, 5.399], [0.0, 0.0, 5.399], [6.478, 7.635, 5.399], [6.459, 9.19, 7.519], [6.466, 3.092, 7.52], [0.017, 4.572, 7.549], [8.642, 10.676, 7.55], [2.168, 9.158, 7.56], [4.296, 4.593, 7.572], [2.163, 3.035, 7.559], [4.306, 10.716, 7.61], [6.5, 7.567, 9.614], [8.623, 12.234, 9.669], [6.487, 1.542, 9.653], [4.297, 6.139, 9.718], [0.027, 6.069, 9.711], [2.136, 1.532, 9.744], [2.146, 7.658, 9.772], [4.324, 0.049, 9.779], [6.434, 9.165, 11.651], [2.178, 9.43, 11.729], [4.274, 4.57, 11.856], [6.441, 3.04, 11.804], [8.545, 10.738, 11.846], [2.121, 3.04, 11.931], [8.583, 4.666, 11.945], [4.412, 10.78, 12.026], [2.661, 0.901, 13.708], [6.133, 7.684, 13.914], [5.874, 1.304, 14.044], [0.177, 11.948, 14.234], [4.886, 5.251, 14.314], [0.005, 2.826, 14.458], [2.122, 8.901, 14.43], [8.304, 6.05, 14.37], [4.826, 10.466, 14.8], [4.077, 7.867, 15.327], [6.8, 3.738, 15.65], [2.201, 2.229, 15.584], [3.992, 0.568, 16.046], [1.126, 4.455, 16.092], [6.898, 8.611, 16.069], [6.858, 11.851, 16.104], [1.189, 7.519, 16.109], [3.939, 3.643, 16.283], [2.276, 10.188, 16.585], [3.008, 5.978, 16.625], [8.571, 10.144, 16.652], [0.094, 1.891, 16.828], [5.922, 1.912, 16.865], [5.536, 6.024, 16.943], [1.958, 0.232, 17.308], [5.016, 8.302, 17.432], [7.91, 4.332, 17.539], [7.846, 7.236, 17.718], [4.949, 11.477, 17.776], [2.099, 3.304, 17.936], [1.96, 8.441, 18.286], [7.798, 0.255, 18.345], [6.943, 10.211, 18.443], [1.255, 6.059, 18.476], [4.828, 4.392, 18.476], [4.209, 2.048, 18.549], [1.276, 1.392, 19.279], [4.024, 9.617, 19.07], [6.959, 5.488, 19.3], [7.123, 2.44, 19.257], [1.254, 10.584, 19.247], [4.169, 6.604, 19.346], [2.586, 4.044, 20.085], [5.451, 12.138, 20.034], [8.281, 8.068, 19.976], [0.185, 4.075, 20.105], [3.061, 12.141, 19.98], [5.899, 8.207, 20.015], [7.9, 10.374, 20.591], [2.158, 6.389, 20.614], [5.131, 2.244, 20.676], [7.938, 1.173, 21.057], [2.096, 9.402, 21.073], [4.997, 5.273, 21.078], [2.057, 2.311, 21.669], [4.95, 10.491, 21.661], [7.796, 6.398, 21.637], [1.348, 0.015, 21.693], [4.161, 8.283, 21.679], [7.054, 4.085, 21.736], [7.048, 11.571, 22.386], [1.257, 7.545, 22.399], [4.126, 3.458, 22.404], [4.24, 0.454, 22.534], [7.07, 8.555, 22.551], [1.296, 4.53, 22.561], [8.393, 1.972, 23.248], [2.55, 10.142, 23.305], [5.467, 6.044, 23.267], [5.982, 2.069, 23.299], [0.191, 10.147, 23.286], [3.068, 6.096, 23.289], [5.065, 8.359, 23.874], [7.945, 4.317, 23.926], [2.222, 0.256, 23.874], [5.049, 11.378, 24.277], [7.906, 7.332, 24.334], [2.089, 3.186, 24.288], [7.784, 0.346, 24.913], [2.073, 8.447, 24.922], [4.992, 4.352, 24.902], [7.133, 10.272, 24.933], [1.333, 6.206, 24.928], [4.187, 2.107, 24.885], [4.169, 9.585, 25.641], [7.102, 5.532, 25.809], [1.251, 1.367, 25.668]]}, "structure_relaxed_in_r2scan": {"lattice_angstrom": [[8.638, 0.0, 0.0], [0.0, 12.216, 0.0], [0.757, 3.206, 42.36]], "species": ["Rh", "Rh", "Rh", "Rh", "Rh", "Rh", "Si", "Si", "Si", "Si", "Si", "Si", "Si", "Si", "Si", "Si", "Si", "Rh", "Rh", "Rh", "Si", "Rh", "Rh", "Rh", "Rh", "Rh", "Rh", "Rh", "As", "In", "In", "As", "As", "In", "In", "As", "As", "In", "As", "In", "As", "In", "As", "In", "As", "As", "As", "In", "In", "In", "In", "As", "In", "As", "In", "As", "In", "As", "In", "As", "In", "As", "In", "As", "In", "As", "In", "As", "In", "As", "In", "As", "In", "As", "In", "As", "In", "As", "In", "As", "In", "As", "In", "As", "In", "As", "In", "As", "In", "As", "In", "As", "In", "As", "In", "As", "In", "As", "In", "As", "In", "In", "As", "As", "In", "As", "In", "As", "As", "In", "As", "In", "In", "As", "As", "In", "In", "In", "As", "In", "As", "In", "As", "As", "As", "As", "In", "In", "In", "As", "As", "In", "In", "Rh", "Rh", "Si", "Rh", "Rh", "Rh", "Rh", "Rh", "Rh", "Rh", "Si", "Si", "Rh", "Si", "Rh", "Si", "Si", "Si", "Si", "Si", "Si", "Si", "Si", "Rh", "Rh", "Si", "Rh", "Rh", "Rh", "Rh", "Rh", "Rh", "Rh", "Rh", "Rh", "Rh", "Si", "Si", "Si", "Si", "Si", "Si", "Si", "Si", "Si", "Si", "Si", "Si", "Rh", "Rh", "Rh", "Rh", "Rh", "Rh", "Rh", "Rh", "Rh", "Rh", "Rh", "Rh", "Si", "Si", "Si", "Si", "Si", "Si", "Si", "Si", "Si", "Si", "Si", "Si", "Rh", "Rh", "Rh", "Rh", "Rh", "Rh"], "cartesian_positions_angstrom": [[6.284, 11.648, -16.717], [3.513, 3.329, -16.598], [0.628, 7.4, -16.439], [4.838, 9.073, -16.044], [1.808, 0.778, -15.983], [7.626, 4.957, -15.869], [2.304, 8.985, -15.86], [5.179, 5.022, -15.774], [8.096, 0.872, -15.725], [1.55, 3.038, -15.29], [4.307, 11.281, -15.246], [7.242, 7.336, -15.18], [4.533, 2.086, -14.892], [7.106, 10.406, -14.863], [1.272, 5.903, -14.809], [4.294, 7.32, -14.453], [1.579, 11.325, -14.276], [3.31, 4.994, -14.229], [0.444, 9.245, -14.096], [6.399, 0.462, -14.044], [6.883, 3.575, -14.132], [3.282, 9.441, -13.795], [6.116, 5.8, -13.626], [6.149, 8.7, -13.623], [3.425, 0.46, -13.613], [0.505, 4.072, -13.541], [0.557, 1.22, -13.507], [5.022, 2.934, -12.873], [2.427, 2.685, -12.496], [8.247, 11.13, -12.3], [5.012, 10.958, -12.292], [7.254, 1.93, -12.205], [2.082, 8.065, -12.086], [8.592, 6.317, -12.003], [3.953, 5.961, -11.797], [6.27, 7.474, -11.538], [0.127, 4.701, -9.793], [2.17, 3.026, -9.788], [8.506, 10.665, -9.702], [6.625, 3.178, -9.754], [4.34, 10.69, -9.696], [2.11, 9.248, -9.746], [4.33, 4.515, -9.638], [6.406, 9.092, -9.403], [6.481, 1.586, -7.616], [2.142, 1.514, -7.606], [2.177, 7.682, -7.59], [8.602, 0.028, -7.563], [0.086, 6.078, -7.557], [4.334, 0.032, -7.572], [4.285, 6.096, -7.535], [6.505, 7.489, -7.394], [2.16, 3.054, -5.399], [0.0, 10.689, -5.399], [2.16, 9.162, -5.399], [0.0, 4.581, -5.399], [6.478, 3.054, -5.399], [4.319, 10.689, -5.399], [6.478, 9.162, -5.399], [4.319, 4.581, -5.399], [4.319, 6.108, -3.239], [2.16, 1.527, -3.239], [4.319, 12.216, -3.239], [2.16, 7.635, -3.239], [0.0, 6.108, -3.239], [6.478, 1.527, -3.239], [0.0, 12.216, -3.239], [6.478, 7.635, -3.239], [6.478, 9.162, -1.08], [4.319, 4.581, -1.08], [6.478, 3.054, -1.08], [4.319, 10.689, -1.08], [2.16, 9.162, -1.08], [0.0, 4.581, -1.08], [2.16, 3.054, -1.08], [0.0, 10.689, -1.08], [0.0, 0.0, 1.08], [6.478, 7.635, 1.08], [0.0, 6.108, 1.08], [6.478, 1.527, 1.08], [4.319, 0.0, 1.08], [2.16, 7.635, 1.08], [4.319, 6.108, 1.08], [2.16, 1.527, 1.08], [2.16, 3.054, 3.239], [0.0, 10.689, 3.239], [2.16, 9.162, 3.239], [0.0, 4.581, 3.239], [6.478, 3.054, 3.239], [4.319, 10.689, 3.239], [6.478, 9.162, 3.239], [4.319, 4.581, 3.239], [4.319, 6.108, 5.399], [2.16, 1.527, 5.399], [4.319, 0.0, 5.399], [2.16, 7.635, 5.399], [0.0, 6.108, 5.399], [6.478, 1.527, 5.399], [0.0, 0.0, 5.399], [6.478, 7.635, 5.399], [6.468, 9.182, 7.535], [6.466, 3.102, 7.519], [0.02, 4.575, 7.539], [8.643, 10.68, 7.548], [2.166, 9.152, 7.573], [4.296, 4.606, 7.574], [2.168, 3.039, 7.562], [4.31, 10.705, 7.59], [6.511, 7.576, 9.626], [8.618, 12.231, 9.689], [6.486, 1.544, 9.627], [4.303, 6.151, 9.742], [0.027, 6.05, 9.731], [2.148, 1.52, 9.722], [2.139, 7.661, 9.774], [4.338, 0.028, 9.769], [6.435, 9.165, 11.69], [2.166, 9.428, 11.758], [4.297, 4.571, 11.858], [6.447, 3.018, 11.806], [8.54, 10.767, 11.877], [2.162, 3.026, 11.918], [8.619, 4.632, 11.944], [4.41, 10.784, 12.014], [2.696, 0.915, 13.68], [6.138, 7.634, 13.915], [5.85, 1.255, 14.036], [0.258, 11.934, 14.336], [4.844, 5.252, 14.347], [-0.022, 2.783, 14.499], [2.129, 8.855, 14.426], [8.288, 6.021, 14.406], [4.806, 10.446, 14.847], [4.09, 7.853, 15.394], [6.784, 3.746, 15.68], [2.238, 2.263, 15.569], [3.972, 0.547, 16.07], [1.104, 4.412, 16.126], [6.907, 8.596, 16.076], [6.819, 11.886, 16.128], [1.206, 7.502, 16.131], [3.912, 3.71, 16.342], [2.229, 10.176, 16.563], [2.996, 5.956, 16.68], [8.546, 10.156, 16.662], [0.099, 1.871, 16.804], [5.884, 1.925, 16.876], [5.571, 6.068, 16.967], [1.935, 0.236, 17.305], [5.036, 8.346, 17.47], [7.889, 4.353, 17.58], [7.847, 7.214, 17.722], [4.933, 11.485, 17.806], [2.105, 3.286, 17.966], [1.95, 8.449, 18.308], [7.818, 0.26, 18.368], [6.942, 10.23, 18.428], [1.261, 6.06, 18.467], [4.897, 4.394, 18.498], [4.209, 2.076, 18.567], [1.249, 1.416, 19.299], [4.02, 9.621, 19.092], [6.956, 5.518, 19.344], [7.129, 2.443, 19.242], [1.273, 10.604, 19.241], [4.171, 6.606, 19.348], [2.593, 4.07, 20.092], [5.45, 12.166, 20.028], [8.291, 8.095, 19.949], [0.188, 4.059, 20.127], [3.052, 12.165, 19.997], [5.906, 8.18, 20.044], [7.919, 10.394, 20.58], [2.165, 6.405, 20.611], [5.161, 2.269, 20.682], [7.921, 1.165, 21.062], [2.097, 9.411, 21.074], [4.982, 5.266, 21.077], [2.081, 2.313, 21.664], [4.972, 10.5, 21.644], [7.837, 6.399, 21.631], [1.335, 0.019, 21.694], [4.164, 8.306, 21.678], [7.046, 4.095, 21.739], [7.042, 11.569, 22.388], [1.256, 7.555, 22.39], [4.128, 3.447, 22.406], [4.228, 0.463, 22.522], [7.072, 8.545, 22.531], [1.279, 4.543, 22.552], [8.38, 1.968, 23.248], [2.534, 10.154, 23.302], [5.438, 6.044, 23.258], [5.972, 2.047, 23.301], [0.18, 10.134, 23.267], [3.046, 6.086, 23.29], [5.08, 8.356, 23.868], [7.945, 4.325, 23.919], [2.23, 0.271, 23.867], [5.047, 11.362, 24.249], [7.876, 7.336, 24.342], [2.073, 3.169, 24.254], [7.793, 0.332, 24.901], [2.085, 8.454, 24.898], [5.013, 4.347, 24.881], [7.127, 10.258, 24.918], [1.303, 6.23, 24.909], [4.161, 2.105, 24.88], [4.17, 9.581, 25.618], [7.093, 5.526, 25.809], [1.232, 1.377, 25.656]]}}], "notes_on_the_results": {"notes": ["at electron barriers under 0.11 eV the Fermi level is inside r²SCAN's own conduction band, whose electrons may hold the barrier up", "the search could add or remove atoms at the chemical potentials given, as if from a reservoir, and the interface energy includes what that gained; had the two crystals been their only source, with pure elements left over, the same cells would give 1.73 J/m², or less if those elements reacted in turn"]}, "run_times": ["structure search with the learned potential PET-MAD, 2 runs (195 to 211 atoms): 1,222 to 1,260 s each on 16 vCPUs (AMD EPYC).", "r²SCAN relaxation in our DFT code, 2 runs (195 to 211 atoms): 207 to 225 s each on 60 vCPUs (AMD EPYC).", "r²SCAN single point in our DFT code (195 atoms): 566 s on 60 vCPUs (AMD EPYC).", "r²SCAN single point in our DFT code (211 atoms): 195 s on 60 vCPUs (AMD EPYC)."]}